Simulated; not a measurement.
{"formula": "RbSrAsS4", "space_group": "P2_1/m", "property": "refractive index and optical absorption", "method": {"name": "r²SCAN+rVV10 by independent particles, moved to HSE06's gap, without excitons, local fields, phonons or spin–orbit coupling", "program": "dft", "known_error": "In our tests on 54 crystals with direct gaps over 1.2 eV, it missed the refractive index measured below the gap by 3% on average, while Abbe numbers were about a quarter too high, and absorption near the edge was often only half the measured."}, "notes": ["The onsets share the error of HSE06's gap. In our tests on 150 semiconductors to which it gave 1 to 4 eV, HSE06 missed the measured gap by 0.3 eV on average, and was up to about 1 eV too narrow in ionic ones.", "Coordinates of k are in the reciprocal axes of the conventional cell.", "The remaining notes are on the crystal's structure and ground state.", "The gap in r²SCAN+rVV10 is typically 20 to 30% too narrow, by our tests."], "structure": {"cell": {"a": 6.756, "b": 6.772, "c": 8.945, "beta": 107.81}, "sites": [["Rb", "2e", 0.2202, 0.25, 0.4311], ["Sr", "2e", 0.2661, 0.25, 0.9497], ["As", "2e", 0.7027, 0.25, 0.8099], ["S", "2e", 0.8827, 0.25, 0.0574], ["S", "2e", 0.8982, 0.25, 0.6589], ["S", "4f", 0.5025, 0.0035, 0.2331]], "relaxed_in": "r²SCAN+rVV10", "starting_structure": "a calculated one from the Alexandria database"}, "values": {"refractive_index_at_long_wavelengths": 2.07, "electronic_permittivity": 4.28, "refractive_index_at_589_nm": 2.15, "refractive_index_at_589_nm_by_polarisation": {"at 42° from c": 2.11, "along b": 2.16, "at 24° from a": 2.17}, "birefringence_at_long_wavelengths": 0.055, "birefringence_at_589_nm": 0.068, "abbe_number": 18, "onset_of_direct_absorption_at_1_per_μm_eV": 3.28, "onset_above_band_gap_eV": 0.17, "onset_of_direct_absorption_at_10_per_μm_eV": 4.01, "direct_absorption_at_589_nm_per_μm": 0, "efficiency_of_an_ideal_solar_cell_0.5_μm_thick_by_direct_absorption_percent": 2.4}, "ground_state": {"method": "r²SCAN+rVV10", "program": "dft", "energy_above_hull_meV_per_atom": 0, "magnetic_order": "none"}, "notes_on_the_results": {"notes": ["Every transition is moved up by 0.79 eV, which makes the least direct gap 3.11 eV, as in HSE06. That is also its band gap.", "The transition across r²SCAN+rVV10's least direct gap, at the zone-boundary point k = (0.5, 0, 0), is weak: its Kane energy 2|p|²/m is 0.08 eV, as a mean over polarisations. The first transition at that point whose mean Kane energy is 1 eV or more lies 1.35 eV higher.", "Some polarisation reaches 1 per μm at 3.22 eV, and at 3.65 eV all of them do, a spread of 0.44 eV. The first polarisation lies along b and the last at 8° from a, 90° apart.", "Up to 10 eV, the mean ε₂, smoothed by 0.1 eV, has peaks of 1.9 at 4.5 eV, 9.1 at 7.8 eV and 5.7 at 9.3 eV.", "Sunlight (AM1.5G) offers 1.3 mA/cm² above the band gap of 3.11 eV, of which a film 500 nm thick on a mirror, with no reflection at its front, absorbs 0.9. With only the radiative loss of a perfect absorber with that gap, a film's efficiency would be 2.4%."]}, "run_times": {"this_property": ["HSE06 single point with band energies (14 atoms, 24 k-points, bands at 3 k-points): 17 s on 16 vCPUs (AMD EPYC).", "r²SCAN+rVV10 single point with independent-particle optics (14 atoms, 48 k-points, 24-point k-mesh for the optics, 138 bands, k·p interpolation between the k-points): 91 s on 4 vCPUs (Intel Xeon).", "r²SCAN+rVV10 single point with independent-particle optics (14 atoms, 48 k-points, 1 k-point for the optics, 36 empty bands): 38 s on 4 vCPUs (AMD EPYC).", "Together these used 13 vCPU-minutes."]}}